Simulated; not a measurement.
{"formula": "Ta3Fe5B2", "space_group": "P4/mbm", "property": "electric field gradients and quadrupole couplings", "method": {"name": "r²SCAN", "program": "dft", "known_error": "In our tests on 74 crystals, none a known magnet or with a U, 83 quadrupole couplings lay typically 10% from the measured ones, but small ones can be far off, and in four salts with nearly degenerate d orbitals Fe's Mössbauer splittings were mostly 1.6 to 3 times too large."}, "notes": ["The gradients are for atoms at rest. Vzz is the tensor's principal value of largest size. A coupling is the size of eQVzz/h, for the isotope's tabulated quadrupole moment Q (Stone, IAEA, INDC(NDS)-0833, 2021). A site's number counts its element's sites in the structure's order.", "Spin–orbit coupling is left out, which can move the gradients at and beside Ta. In our tests it moved some heavy elements' by next to nothing, and Bi's in Bi₂Se₃ by over half.", "The remaining notes are on the crystal's structure and ground state.", "r²SCAN puts the magnetic metals Cr, Fe and Co too low in energy beside many of their compounds, so one that has been made can seem unstable, most of all where that element is among its competing phases.", "r²SCAN can give a metal moments that are too large, or that the real one lacks, and can choose the wrong order."], "caution": "The crystal's structure or ground state is in some doubt; see the notes after the results.", "values": {"sites": {"Ta1": {"Vzz_1e21_V_per_m2": -5.3, "asymmetry": 0.0, "isotope": "181Ta", "quadrupole_coupling_size_MHz": 406, "highest_NQR_line_MHz": 87.0}, "Ta2": {"Vzz_1e21_V_per_m2": 6.79, "asymmetry": 0.45, "isotope": "181Ta", "quadrupole_coupling_size_MHz": 520, "highest_NQR_line_MHz": 109}, "Fe1": {"Vzz_1e21_V_per_m2": 3.94, "asymmetry": 0.39}, "Fe2": {"Vzz_1e21_V_per_m2": 2.57, "asymmetry": 0.68}, "B": {"Vzz_1e21_V_per_m2": -0.31, "asymmetry": 0.24, "Vzz_axis": "along c", "isotope": "11B", "quadrupole_coupling_size_MHz": 0.301, "highest_NQR_line_MHz": 0.152}}}, "structure": {"cell": {"a": 8.687, "c": 3.005}, "sites": [["Ta", "2a", 0, 0, 0], ["Ta", "4g", 0.1753, 0.6753, 0], ["Fe", "2c", 0, 0.5, 0.5], ["Fe", "8j", 0.0697, 0.222, 0.5], ["B", "4g", 0.3814, 0.8814, 0]], "relaxed_in": "r²SCAN", "starting_structure": "a calculated one from the Alexandria database"}, "ground_state": {"method": "r²SCAN", "program": "dft", "energy_above_hull_meV_per_atom": 120, "magnetic_order": "ferrimagnetic", "kind_of_order_is_decided_in_this_method": false}, "notes_on_the_results": {"notes": ["By Löwdin's projections, B's p orbital along the axis of Vzz holds 0.95 electrons, and the two across it 0.96 each on average. These counts move charge from anions to cations, so they compare only between sites with like neighbours, and to about 0.03 electron. In our tests an imbalance of under 0.2 electron followed the gradient poorly.", "At Ta1, Ta2, Fe1 and Fe2, a coarser mesh of k-points may change the gradient by up to a quarter, or by 0.04 × 10²¹ V/m² where it is small.", "The gradients are those of the magnetic state, whose order, uneven filling of the orbitals or slight distortion can give a site a gradient or an asymmetry that the structure's symmetry forbids. Where it makes a site's atoms differ, the largest is given. Vzz runs from −5.30 to −4.20 at Ta1 and from +2.44 to +2.57 at Fe2. An NQR line leaves out the hyperfine field of that order, which would split it.", "The remaining notes are on the crystal's structure and ground state.", "The magnetic order is undecided, since the lowest states are too close to rank with confidence."]}, "run_times": {"this_property": ["r²SCAN single point with electric field gradients, 2 runs (20 atoms, spin-polarised): 63 s (400 k-points) and 1.9 min (832 k-points) on 16 vCPUs (AMD EPYC).", "r²SCAN single point (20 atoms, 400 k-points, spin-polarised): 59 s on 16 vCPUs (AMD EPYC).", "Together these used 62 vCPU-minutes."]}}